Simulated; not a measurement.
{"formula": "AgGaO2", "space_group": "R-3m", "property": "point defect", "of": {"defect": "Si on Ga's site"}, "method": {"name": "DD-RSH-CAM supercell at one k-point, with the atoms relaxed from where r²SCAN left them after a search in PBEsol, and corrected for its size, with r²SCAN's changes of energy in a larger supercell of 140 atoms", "program": "VASP 6.6.1, with our DFT code for the band gap and the permittivities, and pydefect 0.10.1 for the correction", "known_error": "Seventeen donors' levels were 0.19 eV from measured ones on average, but the six deeper than 0.1 eV were 0.4 off and the worst 1.7; those tests had no larger supercell and no relaxation in the hybrid."}, "notes": ["Charges from +1 to −1 were calculated, in a supercell of 72 atoms whose images lie 9.7 Å apart. There, at one mean-value k-point, away from Γ, VASP relaxed ten defect structures with PBEsol, and then, with r²SCAN, the best at each charge that the defect held. A relaxation stops, often at its first step in the second functional, once it is predicted to gain under 4 meV more in the first or 8 meV in the second, and that gain is counted. One that runs out of steps may have up to 50 meV left. The size correction (after Kumagai and Oba) uses a static permittivity of 8.3 to 11.8 by axis.", "Only the nearest neighbours are listed, so longer bonds may be left out.", "The remaining notes are on the crystal's structure and ground state.", "r²SCAN puts Cu's and Ag's filled d levels too high, so such a compound's gap is typically 0.8 to 1.5 eV too narrow, and can close."], "caution": "Some of these results are doubtful; see the notes after them.", "values": {"host_band_gap_eV": 2.64, "stable_charges": [1, 0], "further_charges_may_be_stable": true, "transition_levels": [{"charges": "+1/0", "above_valence_band_eV": 2.6, "below_conduction_band_eV": 0.04, "kind": "shallow donor"}]}, "structure": {"cell": {"a": 2.984, "c": 18.626}, "sites": [["Ag", "3a", 0, 0, 0], ["Ga", "3b", 0, 0, 0.5], ["O", "6c", 0, 0, 0.1128]], "relaxed_in": "r²SCAN", "starting_structure": "a calculated one from the Open Quantum Materials Database"}, "ground_state": {"method": "r²SCAN", "program": "our DFT code", "energy_above_hull_meV_per_atom": 0, "magnetic_order": "none"}, "notes_on_the_results": {"notes": ["VASP then relaxed the perfect cell and two of the defect's structures in DD-RSH-CAM, on the same lattice. The perfect cell's atoms moved by up to 0.01 Å, which gained 0.06 eV, and the defect's structures were given the same moves beforehand. The valence-band top is the perfect cell's highest level, moved by r²SCAN's step from its k-point to the true top. The gap of 2.64 eV is DD-RSH-CAM's by our DFT code on r²SCAN's structure, plus the 0.01 eV by which relaxing widened it at the cell's k-point. DD-RSH-CAM's share of exact exchange falls from 100% at short range to 18% at long range, which is the inverse of the crystal's electronic permittivity, and is half way between at 0.3 Å.", "With r²SCAN, VASP also relaxed the states that are stable or nearly so in a larger supercell, of 140 atoms whose images lie 12.9 Å apart, and corrected them likewise. That changed their energies by −0.01 eV at +1. DD-RSH-CAM wasn't run in that cell, and its energies at those charges are given the same changes.", "As the Fermi level rises through the gap, the defect's charge goes from +1 to 0. (+1/0) is shallow: no deeper state of its electron was found, and a hydrogen-like model with a calculated band mass of 0.36 free-electron masses binds it by roughly 0.044 eV. No negative state was found to be stable in the gap.", "Counting from the valence-band top, the study from r²SCAN's energies, in HSE06's gap of 2.0 eV, has (+1/0) shallow, about 0.044 eV from the conduction-band bottom by a hydrogen-like model.", "At a charge of +1, it has 6 O at 1.82 Å, where Ga had 6 O at 1.99 Å.", "In DD-RSH-CAM some of the charge is in a band at a charge of 0, so that state is left out.", "The defect's own relaxation in DD-RSH-CAM gained 0.01 eV at +1.", "At a charge of −1 the extra electrons spread widely from each of the search's usual starting structures that settled in PBEsol, whose conduction band lies too low. So four distorted starting structures were relaxed again at a k-point where that band lies 0.62 eV higher. None gave a settled structure with those electrons localised in the gap. A DX centre isn't ruled out.", "These further numbers aren't settled. A state at a charge of 0 isn't counted, since some of the charge is in a band. If it is counted, then by DD-RSH-CAM's own states, at +1 and 0, (+1/0) lies 0.49 eV inside the conduction band. The energy of so spread an electron depends on the cell. At its one k-point, the perfect crystal's lowest empty level lies 1.07 eV above the conduction-band bottom, and the electron gains up to 0.34 eV by exchange with itself.", "A shallow level's depth isn't the hybrid's own, since the model takes its mass and permittivity from the study in r²SCAN. In our tests on nine oxides of Zn, Cd or main-group metals, DD-RSH-CAM's gap was always wider than the measured one, by 0.7 eV on average. So this gap may be too wide, and levels may lie nearer one edge or both than is given."]}, "run_times": {"this_property": ["Our DFT code, r²SCAN DFPT permittivity and Born charges with their ground state (4 atoms, 432 k-points, further k-points of its own for the field's response): 16 s on 4 vCPUs (AMD EPYC).", "Our DFT code, RPA@r²SCAN dielectric matrix at one q-point with its ground state (4 atoms, 16 k-points, 430 empty bands, 150 eV screening cutoff): 4 s on 4 vCPUs (AMD EPYC).", "Our DFT code, DD-RSH-CAM single point (4 atoms, 432 k-points): 18 s on 16 vCPUs (AMD EPYC).", "Our DFT code, DD-RSH-CAM's screened stand-in single point with band energies (4 atoms, 432 k-points, bands at 1 k-point): 33 s on 16 vCPUs (AMD EPYC).", "Our DFT code, r²SCAN single point (4 atoms, 256 k-points): 5 s on 4 vCPUs (AMD EPYC).", "Our DFT code, HSE06 single point with band energies (4 atoms, 432 k-points, bands at 1 k-point): 19 s on 16 vCPUs (AMD EPYC).", "Our DFT code, r²SCAN single point with band energies (4 atoms, 400 k-points, bands at 4 k-points): 6 s on 4 vCPUs (AMD EPYC).", "Our DFT code, r²SCAN DFPT Γ-point phonons, permittivity and Born charges with their ground state (4 atoms, 432 k-points, further k-points of its own for the field's response): 28 s on 4 vCPUs (AMD EPYC).", "pydefect, finite-size charge corrections, 11 runs: 2 s each on 4 vCPUs (Intel Xeon), summing to 22 s.", "Its runs, timed or not, include those on the perfect crystal, and the semilocal search for the defect's structures."]}}